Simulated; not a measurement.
{"material": "amorphous Ta₂O₅", "defect": "interstitial Mg", "method": "These results are calculated by density functional theory, in the hybrid HSE06 unless a key names another functional. The film is modelled by 6 periodic cells, with no surface, which were chosen from 8 for a low energy and a wide gap. First the learned potential PET-MAD-S 1.6 quenched them from the melt at about 70 K/ps, with springs to keep hot anions from pairing. r²SCAN then aged each by keeping whichever of over 100 local disturbances lowered it, and r²SCAN+rVV10 relaxed it to zero stress. Plain r²SCAN then relaxed its atoms once more. Each site is a random hollow of a cell. The film only relaxes about the defect, and isn't melted or annealed with it, so an impurity that was there during growth may be bonded otherwise. The search can move the defect by a bond or more, and to another place at each charge. Our plane-wave PAW DFT code relaxed each charge at fixed volume and spin, first in r²SCAN (500 eV) from distorted starts and from the neighbouring charges' structures, and then in HSE06 (450 eV) from the best of those, at Γ. Spin–orbit coupling and zero-point motion are left out. Charged cells have Kumagai and Oba's correction, and vertical levels that of Gake et al., both in our own code, with the film's dielectric constants from perturbation theory in r²SCAN, at Γ in one to three of its cells. A carrier that is trapped away from the defect gets a point charge of its own, even in a neutral cell. With a distant carrier the correction is rough, and can be off by more than the error stated below.", "known_error": "In our tests, mostly on vacancies, H and main-group guests in oxides and nitrides, a site's thermodynamic level in HSE06 moved by 0.05 eV in VASP at the same structures (root mean square), by 0.2 in a cell four times as large, and by 0.2 with 60% more starts, which moved a mean of six sites by 0.1. Most hardly moved, and a few by 1 eV or more. Those starts moved HSE06's vertical levels by 0.4 eV, and formation energies in both HSE06 and r²SCAN by 0.2, apart from two sites in Si₃N₄. Where we compared them, HSE06's gaps of such cells lay from about 1.5 eV under measured ones (SiO₂ and AlN) to about 1 over (Nb₂O₅), so whether a level near an edge is in a real film's gap isn't settled.", "check_against_measurements": "In HSE06, eleven vertical levels in amorphous oxides were 0.9 eV from measured absorption, photoemission and detrapping energies (root mean square), which misses our bar of 0.6, though an absorption also has the attraction that these leave out. The error in a change was 1.2 eV, against 2.1 for predicting none. HSE06's thermodynamic levels in two silicate glasses failed against redox potentials in melts: under 80% of pairs were in order, and changes were worse than predicting none. A melt compensates each charge and these cells don't, and the errors follow the defect's charge, by about 1 eV for each unit.", "definitions": "A level is the Fermi level at which two relaxed charges are equal in energy, whatever barrier lies between them. A vertical level keeps the atoms of its first charge, and has no attraction between electron and hole. Each method's edges are its own highest filled and lowest empty levels of the same cell with nothing added. They can be tail states, and they and the film's own traps can lie on the miscoordinated atoms that a fast quench leaves. U is the level at which a charge gains an electron less that at which it loses one. It is given only at sites where every carrier is on or beside the defect, and the spin on the Mg changes in both steps with no bond between anions made or broken, so its mean needn't be the difference of the mean levels. A carrier counts as spread if under about half of it lies in a sphere of 15 atoms' volume. So small a cell can't hold a shallow, hydrogen-like state. A state with no unpaired electron is spin-restricted. Each method has its own state of each charge, which is the lowest that it found, except that one with a spread carrier has to be 0.7 eV lower to count, and one with a carrier trapped elsewhere 0.5 eV. Charges that weren't tried can be lower, as the film itself can trap further carriers. A bond is any contact within 0.45 Å of the covalent radii's sum that no third atom bridges at over 80°. But two cations, or two anions, that have two N or O neighbours in common count as bonded only if they share a filled orbital near the gap. Formation energies have the Fermi level at the method's own valence edge, and exchange atoms with hcp Mg. They leave out what the glass itself gained, where undoing the defect shows a gain. If the Mg held all the change, its formal valence would be the charge. An atom's spin or share is that in its Voronoi cell. Where a state lists contacts between the film's cations, two that have an N or O neighbour in common appear only if they share a filled orbital near the gap. A real bond can be missing from that list.", "charges_tried": ["+2", "+1", "0"], "site": "1 of 6", "place_angstrom": [6.5, 0.34, 9.33], "the_host_cells_atoms_by_number_of_bonds_in_r2scan": {"O": {"2": 53, "3": 22}, "Ta": {"5": 9, "6": 20, "7": 1}}, "structure_before_relaxing_made_from_the_r2scan_host": {"lattice_angstrom": [[11.413, -0.349, -0.217], [-0.349, 11.32, 0.13], [-0.217, 0.13, 11.125]], "positions_angstrom": {"O1": [8.39, 8.03, 9.64], "O2": [5.21, 3.06, 1.51], "O3": [7.69, 10.3, 8.72], "O4": [4.25, 1.83, 8.13], "O5": [6.27, 1.08, 4.28], "O6": [5.85, 6.81, 9.1], "O7": [4.13, 5.44, 6.31], "O8": [10.69, 1.02, 4.06], "O9": [8.63, 0.53, 6.04], "O10": [5.92, 9.08, 10.5], "O11": [3.2, 9.25, 10.87], "O12": [-0.06, 3.34, 7.17], "O13": [9.57, 10.36, 0.02], "O14": [6.86, 10.73, 1.04], "O15": [0.57, 10.47, 2.25], "O16": [1.5, 1.7, 1.94], "O17": [8.65, 8.27, 1.44], "O18": [6.28, 3.87, 9.94], "O19": [6.14, 5.51, 0.68], "O20": [3.11, 7.39, 8.04], "O21": [9.28, 5.94, 2.8], "O22": [1.87, -0.03, 10.65], "O23": [9.98, 3.54, 9.46], "O24": [7.25, 4.32, 3.04], "O25": [9.88, 3.52, 2.8], "O26": [8.43, 2.85, 4.96], "O27": [3.79, 1.83, 3.54], "O28": [4.26, 0.06, 5.82], "O29": [0.79, 9.4, 8.11], "O30": [2.76, 4.32, 2.14], "O31": [4.85, 0.27, 10.2], "O32": [7.99, 2.65, 7.74], "O33": [5.07, 8.6, 1.82], "O34": [8.62, 4.3, 0.26], "O35": [10.56, 4.83, 5.13], "O36": [10.38, 7.06, 7.51], "O37": [-0.1, 9.56, 10.89], "O38": [4.64, -0.11, 1.82], "O39": [7.36, 7.9, 7.12], "O40": [9.51, 7.58, 5.26], "O41": [2.03, 5.76, 4.74], "O42": [10.84, 8.05, 3.03], "O43": [1.51, 5.67, 7.2], "O44": [3.31, 2.27, -0.01], "O45": [3.38, 6.04, 10.67], "O46": [-0.06, 10.22, 5.11], "O47": [5.37, 9.81, 4.08], "O48": [7.79, 2.05, 1.37], "O49": [1.08, 4.5, 9.56], "O50": [0.58, 5.94, 2.25], "O51": [5.66, 3.14, 6.14], "O52": [4.26, 6.37, 3.05], "O53": [8.23, 5.36, 8.29], "O54": [10.3, 0.76, 1.53], "O55": [6.51, 0.71, 7.27], "O56": [1.75, 1.97, 8.68], "O57": [1.31, 8.18, 5.63], "O58": [0.87, 3.44, 4.14], "O59": [4.16, 7.89, 5.22], "O60": [0.0, 1.75, 10.65], "O61": [-0.08, 3.71, 1.16], "O62": [7.08, 7.5, 3.71], "O63": [2.76, 10.75, 8.67], "O64": [1.24, 7.51, 9.92], "O65": [10.34, 6.47, 0.13], "O66": [8.16, 1.45, 9.95], "O67": [2.15, 7.98, 2.87], "O68": [8.76, 9.84, 3.85], "O69": [7.89, 5.47, 5.55], "O70": [9.85, 9.88, 6.76], "O71": [5.2, 9.53, 7.87], "O72": [10.32, 0.97, 8.2], "O73": [2.59, 10.44, 4.03], "O74": [3.85, 4.58, 8.75], "O75": [2.52, 3.27, 6.22], "Ta76": [1.1, 9.34, 3.69], "Ta77": [3.37, 2.61, 1.91], "Ta78": [4.61, 0.02, 3.74], "Ta79": [1.64, 9.44, 9.86], "Ta80": [-0.04, 2.52, 2.77], "Ta81": [3.16, 1.22, 9.7], "Ta82": [8.88, 4.51, 4.22], "Ta83": [5.29, 7.96, 3.55], "Ta84": [5.01, 10.03, 0.52], "Ta85": [5.13, 5.49, 10.12], "Ta86": [-0.27, 8.85, 6.7], "Ta87": [9.63, 10.88, 5.09], "Ta88": [9.72, 8.22, -0.1], "Ta89": [4.08, 3.7, 7.03], "Ta90": [6.92, 3.82, 1.33], "Ta91": [2.92, 6.97, 6.23], "Ta92": [0.11, 2.85, 9.08], "Ta93": [0.8, 4.33, 5.88], "Ta94": [10.36, 4.92, 1.32], "Ta95": [4.39, 11.24, 7.65], "Ta96": [8.16, 3.8, 9.28], "Ta97": [2.38, 6.06, 2.94], "Ta98": [8.63, 6.63, 6.84], "Ta99": [8.56, 0.57, 0.56], "Ta100": [8.53, 0.69, 8.09], "Ta101": [6.61, 8.67, 8.83], "Ta102": [0.32, 0.05, 0.55], "Ta103": [9.0, 7.9, 3.32], "Ta104": [2.12, 6.02, 9.21], "Ta105": [7.01, 1.89, 5.72], "Mg106": [6.5, 0.34, 9.33]}}, "gap_in_hse06_ev": 4.85, "gap_in_r2scan_ev": 3.75, "levels": [{"charges": "+2/+1", "above_valence_edge_in_hse06_ev": 4.15, "below_conduction_edge_in_hse06_ev": 0.7, "above_valence_edge_in_r2scan_ev": 3.37, "notes_on_hse06": ["Here a carrier lies mainly on the film's atoms beyond the defect's first neighbours at charge +1, in a trap that the film has anyway or that the defect made."]}, {"charges": "+1/0", "above_valence_edge_in_hse06_ev": 4.03, "below_conduction_edge_in_hse06_ev": 0.83, "above_valence_edge_in_r2scan_ev": 3.26, "notes_on_hse06": ["Here a carrier lies mainly on the film's atoms beyond the defect's first neighbours at charge +1 and 0, in a trap that the film has anyway or that the defect made."]}, {"charges": "+2/0", "above_valence_edge_in_hse06_ev": 4.09, "below_conduction_edge_in_hse06_ev": 0.76, "above_valence_edge_in_r2scan_ev": 3.32, "notes_on_hse06": ["Here a carrier lies mainly on the film's atoms beyond the defect's first neighbours at charge 0, in a trap that the film has anyway or that the defect made."]}], "states_in_hse06": [{"charge": "+2", "unpaired_electrons": 0, "lowest_of_the_charges_tried_at_fermi_levels": "below 4.09 eV", "formation_energy_in_r2scan_ev": -7.5, "correction_included_in_hse06_ev": 0.52, "bonds_of_the_added_Mg": "O at 2.02, O at 2.04, O at 2.07, O at 2.08, O at 2.19, O at 2.36 Å", "unpaired_electrons_tried_in_either_method": [0], "starts": {"HSE06": 1, "r²SCAN": 8}, "largest_force_ev_per_angstrom": 0.027, "relaxed_positions_of_atoms_that_moved_over_0.15_angstrom": {"O3": [7.79, 10.18, 8.56], "O10": [5.94, 9.25, 10.42], "O14": [6.83, 10.68, 1.24], "O26": [8.34, 2.89, 5.09], "O31": [4.95, 0.41, 10.2], "O32": [7.95, 2.59, 8.04], "O53": [8.36, 5.44, 8.25], "O55": [6.48, 0.73, 7.44], "O66": [7.91, 1.05, 9.96], "Ta96": [8.29, 4.0, 9.35], "Mg106": [6.1, 1.83, 9.3]}}, {"charge": "+1", "unpaired_electrons": 1, "carriers": "some trapped elsewhere in the film", "formation_energy_in_r2scan_ev": -4.13, "correction_included_in_hse06_ev": 0.22, "bonds_of_the_added_Mg": "O at 2.05, O at 2.05, O at 2.11, O at 2.11, O at 2.17, O at 2.21 Å", "atoms_with_most_spin": [{"atom": "Ta100", "spin": 0.42, "from_the_added_atom_angstrom": 3.0, "bonds": "O at 1.82, O at 1.91, O at 2.08, O at 2.09, O at 2.12, O at 2.17 Å"}, {"atom": "Ta105", "spin": 0.17, "from_the_added_atom_angstrom": 3.7, "bonds": "O at 1.82, O at 1.87, O at 1.91, O at 2.05, O at 2.12, O at 2.70 Å"}], "unpaired_electrons_tried_in_either_method": [1], "starts": {"HSE06": 2, "r²SCAN": 15}, "largest_force_ev_per_angstrom": 0.015, "relaxed_positions_of_atoms_that_moved_over_0.15_angstrom": {"O3": [7.72, 10.17, 8.39], "O6": [5.88, 6.82, 9.26], "O9": [8.49, 0.31, 5.91], "O10": [5.95, 9.32, 10.41], "O14": [6.81, 10.69, 1.3], "O24": [7.27, 4.17, 3.09], "O26": [8.42, 2.88, 5.24], "O31": [4.92, 0.44, 10.23], "O32": [7.8, 2.65, 8.24], "O48": [7.82, 2.07, 1.14], "O53": [8.33, 5.48, 8.27], "O55": [6.41, 0.75, 7.46], "O66": [7.88, 0.88, 9.94], "O70": [9.97, 9.98, 6.75], "O72": [10.26, 1.16, 8.1], "Ta96": [8.26, 4.08, 9.44], "Ta99": [8.52, 0.4, 0.6], "Mg106": [6.11, 1.86, 9.35]}}, {"charge": "0", "unpaired_electrons": 0, "carriers": "some trapped elsewhere in the film", "lowest_of_the_charges_tried_at_fermi_levels": "above 4.09 eV", "formation_energy_in_r2scan_ev": -0.87, "bonds_of_the_added_Mg": "O at 2.04, O at 2.06, O at 2.11, O at 2.11, O at 2.13, O at 2.20 Å", "shortest_new_or_shortened_unbridged_contacts_between_the_films_cations": ["Ta100–Ta105 at 2.66 Å"], "trapped_pairs": [{"what": "a pair of electrons", "mainly_on": [{"atom": "Ta100", "share": 0.31, "from_the_added_atom_angstrom": 3.0, "bonds": "O at 1.84, O at 1.93, O at 2.10, O at 2.12, O at 2.15, O at 2.17, Ta at 2.66 Å"}, {"atom": "Ta105", "share": 0.27, "from_the_added_atom_angstrom": 3.5, "bonds": "O at 1.88, O at 1.92, O at 1.96, O at 2.11, O at 2.14, O at 2.39, Ta at 2.66 Å"}]}], "other_minima": [{"uncorrected_energy_over_this_in_hse06_ev": 0.21, "unpaired_electrons": 0}, {"uncorrected_energy_over_this_in_hse06_ev": 0.46, "unpaired_electrons": 2}], "unpaired_electrons_tried_in_either_method": [0, 2], "starts": {"HSE06": 3, "r²SCAN": 30}, "largest_force_ev_per_angstrom": 0.045, "relaxed_positions_of_atoms_that_moved_over_0.15_angstrom": {"O3": [7.66, 10.16, 8.36], "O5": [6.22, 1.05, 4.51], "O6": [5.86, 6.8, 9.28], "O9": [8.47, 0.24, 5.86], "O10": [5.9, 9.34, 10.39], "O14": [6.85, 10.68, 1.25], "O24": [7.29, 4.16, 3.12], "O26": [8.56, 2.88, 5.26], "O31": [4.9, 0.46, 10.26], "O32": [7.74, 2.69, 8.14], "O39": [7.24, 7.8, 7.1], "O48": [7.82, 2.05, 1.18], "O51": [5.67, 3.17, 6.29], "O53": [8.33, 5.49, 8.29], "O55": [6.35, 0.72, 7.54], "O60": [-0.09, 1.66, 10.54], "O66": [7.9, 0.95, 9.92], "O68": [8.82, 9.81, 3.7], "O70": [9.99, 9.98, 6.75], "O71": [5.09, 9.45, 7.79], "O72": [10.24, 1.22, 8.01], "Ta78": [4.71, 0.08, 3.83], "Ta95": [4.31, 11.11, 7.65], "Ta96": [8.22, 4.07, 9.42], "Ta99": [8.53, 0.42, 0.56], "Ta100": [8.48, 0.68, 7.91], "Ta105": [7.13, 1.9, 5.97], "Mg106": [6.08, 1.84, 9.33]}}]}